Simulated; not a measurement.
{"formula": "Co4Al13", "space_group": "C2/m", "property": "Bader charges", "method": {"name": "r²SCAN, with Bader's analysis of the density", "program": "our DFT code", "known_error": "In our tests on over 100 crystals, our DFT code's and VASP's mean charges of an element differed by 0.01 e in the median, and by about 0.3 e at most, in perchlorates, where our DFT code's match a calculation with all the electrons."}, "notes": ["Sites are numbered by element in the order of the structure's list, and are given only where an element's atoms differ by 0.05 e or more.", "A Bader charge is not an oxidation state: in a salt it's usually smaller, and in an alloy it also counts how the atoms share the space.", "Our own script averages the atoms' charges, and gives any maximum of the density on a bond between two like atoms of a non-metal or metalloid to those atoms.", "Electrons between the atoms, as in an electride, count as an atom's unless the density has a maximum there.", "The remaining notes are on the crystal's structure and ground state.", "r²SCAN puts the magnetic metals Cr, Fe and Co too low in energy beside many of their compounds, so one that has been made can seem unstable, most of all where that element is among its competing phases."], "values": {"mean_charges_e": {"Co": -3.96, "Al": 1.22}, "charges_of_unlike_sites_e": {"Co1": -4.12, "Co2": -3.79, "Al1": 1.06, "Al2": 1.56, "Al3": 0.84, "Al4": 1.0, "Al5": 1.42, "Al6": 1.14, "Al7": 1.42}, "mean_basin_volumes_Å3": {"Co": 27.8, "Al": 9.7}}, "structure": {"cell": {"a": 16.837, "b": 4.096, "c": 7.66, "beta": 116.29}, "sites": [["Co", "4i", 0.2054, 0, 0.6951], ["Co", "4i", 0.4879, 0, 0.7705], ["Al", "2a", 0, 0, 0], ["Al", "4i", 0.085, 0, 0.3787], ["Al", "4i", 0.0929, 0, 0.8154], ["Al", "4i", 0.2454, 0, 0.1171], ["Al", "4i", 0.2987, 0, 0.5201], ["Al", "4i", 0.3734, 0, 0.9096], ["Al", "4i", 0.4158, 0, 0.3959]], "relaxed_in": "r²SCAN", "starting_structure": "a calculated one from the Open Quantum Materials Database"}, "ground_state": {"method": "r²SCAN", "program": "our DFT code", "energy_above_hull_meV_per_atom": 49, "magnetic_order": "none"}, "notes_on_the_results": {"notes": ["The remaining notes are on the crystal's structure and ground state.", "Another structure of this formula, in space group Pnnm, lies 43 meV per atom below the crystal."]}, "run_times": {"this_property": ["Our DFT code, r²SCAN single point with Bader charges (17 atoms, 384 k-points): 30 s on 16 vCPUs (AMD EPYC)."]}}